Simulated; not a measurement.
{"formula": "BaNiF5", "space_group": "Immm", "property": "a calculation that gave no result", "of": {"calculation": "magnetocrystalline anisotropy", "settings": {"functional": "r2SCAN", "self-consistent": false}}, "method": {"name": "magnetocrystalline anisotropy, for the crystal as relaxed in r²SCAN+U (U = 2.4 eV on Ni)", "program": "dft"}, "notes": ["The remaining notes are on the crystal's structure and ground state.", "In our tests on five chlorides and bromides, the gap in r²SCAN with a U was up to 1.5 eV too narrow. We have tested no fluoride, whose gap may be several eV too narrow.", "r²SCAN+U can choose the wrong magnetic order, or give one to a crystal that really has none."], "caution": "The crystal's structure or ground state is in some doubt; see the notes after the results.", "structure": {"cell": {"a": 4.229, "b": 5.555, "c": 8.004}, "sites": [["Ba", "2a", 0, 0, 0], ["Ni", "2c", 0.5, 0.5, 0], ["F", "2d", 0.5, 0, 0.5], ["F", "8l", 0, 0.2355, 0.3472]], "relaxed_in": "r²SCAN+U (U = 2.4 eV on Ni)", "starting_structure": "a calculated one from the Alexandria database"}, "ground_state": {"method": "r²SCAN+U", "program": "dft", "energy_above_hull_meV_per_atom": 31, "magnetic_order": "antiferromagnetic"}, "notes_on_the_results": {"notes": ["The anisotropy is not settled, since second variation couldn't be solved, and self-consistent runs alone aren't made for an order of so low a symmetry. The finest k-mesh has 63 points, with a smearing of 0.05 eV.", "The remaining notes are on the crystal's structure and ground state.", "The crystal's relaxation moved far from the starting structure.", "The crystal's relaxation began in space group C2/c with 14 atoms in the primitive cell, and ended within 0.03 Å of the higher symmetry of space group Immm.", "The crystal lies 31 meV per atom above another structure of this formula, one built by analogy with a form of BaMnF₅, in space group P2_12_12_1."]}, "run_times": {"this_calculation": ["r²SCAN single point with force-theorem magnetic anisotropy, stopped by an error (14 atoms, 63 k-points, spin-polarised): 32 s on 16 vCPUs (AMD EPYC).", "r²SCAN single point (14 atoms, 63 k-points, spin-polarised): 16 s on 16 vCPUs (AMD EPYC).", "pymatgen, Ewald sums of magnetic dipoles: 1 s on 4 vCPUs (AMD EPYC).", "Together these used 13 vCPU-minutes."]}}